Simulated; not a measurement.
{"molecule": "V(O)H", "what": "The cross section and rate for the ionisation of hydridooxovanadium by electrons, with its polarisability, in the gas", "formula": "HOV", "about": "Each species is calculated as one molecule in vacuum, in its lowest form found. Molecules are chosen to fill series, and some have never been made.", "series": ["The ions of M(O)H, in the gas", "The ions of V(O)X, in the gas", "The ions of V(O)Hₙ, in the gas"], "method": {"structure": "The lowest form found of the neutral, a triplet, from starts that the learned potential OrbMol-v2 proposed. It was relaxed in ωB97X-D3(BJ), in PySCF.", "cross_section": "The binary-encounter-Bethe (BEB) model of Kim and Rudd (Phys. Rev. A 50, 3954), a formula with no fitted constant, on the binding and kinetic energies of Hartree–Fock orbitals from PySCF 2.15.1. Those are in def2-TZVP. The level with the largest share (39%) of the orbital that ωB97X-D3(BJ)'s ion lacks is moved to ωB97M-V's vertical ionisation energy, as is any that lies above that, and the others keep Hartree–Fock's energies, which are often too deep. The rates depend strongly on those levels, so they're rougher than the peak. It's the total over all the ions that a collision gives, but leaves out excitation followed by autoionisation. Orbitals of like energies are listed together. Atoms beyond Ne have that basis uncontracted, and SBKJC core potentials, after Huo and Kim (Chem. Phys. Lett. 319, 576). Ionisation from those cores is left out.", "on_G₀W₀'s_levels": "The same sum, on ωB97X-D3(BJ)'s orbitals in that basis, with their binding energies from PySCF's G₀W₀ (density-fitted, by analytic continuation), and with no level moved. Each estimates a band of the photoelectron spectrum, without spin–orbit coupling, though beyond about 20 eV a real band often breaks up into satellites. Levels that DFT puts deeper than 40 eV only keep DFT's energies, and are marked so. A level's make-up is Löwdin's, in the free atoms' orbitals. Each spin has levels of its own, which only roughly stand for the ion's multiplets.", "dipole_and_polarisability": "ωB97M-V without its VV10 term, in PySCF, with all electrons in x2c-TZVPPall and diffuse functions. The polarisability is the electronic part alone, from the dipole in small static fields."}, "checks_against_measurements": ["On 1 measured peak cross section of a transition metal's compound, BEB on Hartree–Fock's levels is off by 0.30 Å² (2.0%), but that is too few to judge. BEB on G₀W₀'s levels is off by 9.7%.", "The rates, and the cross sections away from the peak, aren't checked.", "On 23 measured first photoelectron bands of transition metals' compounds (mostly closed shells), G₀W₀ is off by a mean of 0.25 eV (2.6%) and at most 0.7 eV, which passes the limit of 5% that was set beforehand. Their deeper levels aren't checked.", "On 16 measured polarisabilities (of hydrides, halides, three metallocenes and OsO4), ωB97M-V is off by a mean of 0.31 Å³ (3.6%), which passes the limit of 6% that was set beforehand, as do its trends. It had no case like this one, so this counts as unchecked."], "doubts": ["Some of these results are doubtful; see the notes after them."], "vertical_ionisation_energy_eV": {"ωB97M-V": 8.63, "PBE0-D3(BJ)": 8.65, "r²SCAN-D4": 8.45, "B2GP-PLYP-D3(BJ)": 8.99, "CCSD(T)": 8.39}, "Hartree–Fock_orbitals_[binding_eV,kinetic_eV,electrons]": [[10.2, 27.4, 1, "moved to the ionisation energy"], [10.7, 17.6, 1], [12.1, 89.2, 1], [12.5, 74.6, 2], [12.8, 106.6, 1], [13.2, 99.5, 1], [13.8, 60.7, 2], [15.0, 74.9, 1], [31.2, 83.4, 1], [33.5, 87.8, 1], [51.3, 73.8, 2], [54.9, 71.7, 1], [57.6, 72.1, 1], [59.1, 74.6, 2], [85.5, 40.6, 1], [90.4, 40.6, 1], [558.6, 794.5, 2]], "BEB_cross_section_Å²": {"10 eV": 0.143, "12 eV": 0.45, "15 eV": 1.22, "20 eV": 2.52, "30 eV": 4.09, "50 eV": 5.3, "70 eV": 5.62, "100 eV": 5.58, "200 eV": 4.68, "500 eV": 2.91, "1000 eV": 1.81}, "its_peak": {"eV": 80, "Å²": 5.65}, "BEB_rate_coefficient_for_Maxwellian_electrons_m³_per_s": {"kT = 2 eV": {"value": 2.4e-16, "with_the_methods'_highest_and_lowest_ionisation_energies": [2.1e-16, 2.7e-16]}, "kT = 3 eV": {"value": 1.7e-15, "with_the_methods'_highest_and_lowest_ionisation_energies": [1.5e-15, 1.8e-15]}, "kT = 5 eV": {"value": 9.4e-15, "with_the_methods'_highest_and_lowest_ionisation_energies": [8.9e-15, 9.8e-15]}, "kT = 10 eV": {"value": 4.3e-14, "with_the_methods'_highest_and_lowest_ionisation_energies": [4.2e-14, 4.4e-14]}}, "on_G₀W₀'s_levels": {"G₀W₀_levels_[binding_eV,kinetic_eV,electrons,make-up]": [[8.5, 94.2, 1, "72% V 3d"], [8.8, 121.2, 1, "98% V 3d"], [10.1, 22.1, 1, "68% H 1s"], [10.2, 43.4, 1, "51% H 1s, 26% V 3d"], [12.3, 65.9, 4, "74% O 2p, 24% V 3d"], [12.5, 72.7, 1, "74% O 2p"], [12.5, 83.4, 1, "65% O 2p, 25% V 3d"], [27.2, 86.8, 1, "84% O 2s"], [27.8, 87.6, 1, "85% O 2s"], [46.2, 73.4, 2, "100% V 3p", "DFT's"], [49.2, 73.2, 3, "98% V 3p", "DFT's"], [49.8, 72.2, 1, "95% V 3p", "DFT's"], [74.7, 40.3, 1, "98% V 3s", "DFT's"], [76.9, 40.5, 1, "98% V 3s", "DFT's"], [522.5, 793.8, 2, "100% O 1s", "DFT's"]], "BEB_cross_section_Å²": {"10 eV": 0.105, "12 eV": 0.511, "15 eV": 1.49, "20 eV": 2.89, "30 eV": 4.59, "50 eV": 5.95, "70 eV": 6.36, "100 eV": 6.35, "200 eV": 5.35, "500 eV": 3.33, "1000 eV": 2.07}, "its_peak": {"eV": 83, "Å²": 6.41}, "BEB_rate_coefficient_for_Maxwellian_electrons_m³_per_s": {"kT = 2 eV": 2.7e-16, "kT = 3 eV": 1.9e-15, "kT = 5 eV": 1.1e-14, "kT = 10 eV": 4.9e-14}, "agreement": "Its first level, at 8.53 eV, is 1% below ωB97M-V's vertical ionisation energy. Its peak is 14% above that on Hartree–Fock's levels, and its rate at kT = 3 eV is 15% above theirs."}, "in_ωB97M-V": {"dipole_moment_D": 4.5, "mean_polarisability_Å³": 6.14}, "atoms_in_ωB97X-D3(BJ)_Å": "V 0.000 0.000 0.000; O 1.458 0.565 0.059; H -1.285 0.741 -0.896", "notes_on_the_results": {"doubts": ["In the reference determinant of B2GP-PLYP-D3(BJ), V(O)H⁺ at the neutral's structure is a mixture of spins (⟨S²⟩ is 1.24, against 0.75 for a pure doublet), which makes B2GP-PLYP-D3(BJ) less sure."]}, "run_times": ["ωB97X-D3(BJ) relaxations of a neutral species, with its vibrations, and its single points in four functionals and with spin–orbit coupling, and its ions at that structure, its Hartree–Fock orbitals and its dipole in small fields, in PySCF (3 atoms): 203 s on 4 vCPUs (AMD EPYC).", "ωB97X-D3(BJ) single points of a neutral and its cation, with the neutral's Hartree–Fock orbitals and G0W0 levels, in PySCF (3 atoms): 48 s on 4 vCPUs (Intel Xeon)."]}